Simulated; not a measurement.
{"formula": "Rb3PdH5", "space_group": "P4/mbm", "property": "point defect", "of": {"defect": "H vacancy", "site": ["H", "2b", 0, 0, 0.5]}, "method": {"name": "DD-RSH-CAM supercell at one k-point, with the atoms held where r²SCAN left them after a search in PBEsol, and corrected for its size", "program": "VASP 6.6.1, with our DFT code for the band gap and the permittivities, and pydefect 0.10.1 for the correction", "known_error": "Seven anion vacancies' levels were 0.2 eV from measured ones on average."}, "notes": ["VASP then ran DD-RSH-CAM on three of the defect's structures and on the perfect cell, with the atoms held. Those are the states that were stable in r²SCAN or might become so, and the hybrid hasn't tested any other charge. The valence-band top is the perfect cell's highest level, moved by r²SCAN's step from its k-point to the true top, and the gap of 5.4 eV is DD-RSH-CAM's by our DFT code. DD-RSH-CAM's share of exact exchange falls from 100% at short range to 33% at long range, which is the inverse of the crystal's electronic permittivity, and is half way between at 0.4 Å. Where a band edge is made of d levels whose shell isn't full, DD-RSH-CAM's gap can be far too wide: by 1 to 3 eV in the monoxides from MnO to NiO (Liu et al., 2020, J. Phys.: Condens. Matter 32, 015502). In our tests it is 0.7 eV too wide in TiO₂, whose shell is empty, and in LiCoO₂, whose cobalt has no moment, it is 6.5 eV where HSE06 gives 4.2.", "The remaining notes are on the crystal's structure and ground state.", "The gap in r²SCAN is typically 20 to 30% too narrow, by our tests."], "caution": "Some of these results are doubtful; see the notes after them.", "structure": {"cell": {"a": 7.727, "c": 6.024}, "sites": [["Rb", "2a", 0, 0, 0], ["Rb", "4h", 0.1841, 0.6841, 0.5], ["Pd", "2d", 0, 0.5, 0], ["H", "2b", 0, 0, 0.5], ["H", "8k", 0.3922, 0.8922, 0.1911]], "relaxed_in": "r²SCAN", "starting_structure": "a measured one, of the deuterated compound, from the Crystallography Open Database"}, "values": {"host_band_gap_eV": 5.37, "stable_charges": [1, 0, -1], "further_charges_may_be_stable": true, "transition_levels": [{"charges": "+1/0", "above_valence_band_eV": 3.57, "below_conduction_band_eV": 1.79}, {"charges": "0/-1", "above_valence_band_eV": 4.59, "below_conduction_band_eV": 0.77}]}, "ground_state": {"method": "r²SCAN", "program": "our DFT code", "energy_above_hull_meV_per_atom": 0, "magnetic_order": "none"}, "notes_on_the_results": {"notes": ["Charges from +1 to −1 were calculated, in a supercell of 54 atoms whose images lie 9.8 Å apart. There, at one mean-value k-point, away from Γ, VASP relaxed seven defect structures with PBEsol, and then, with r²SCAN, the best at each charge that the defect held. A relaxation stops, often at its first step in the second functional, once it is predicted to gain under 4 meV more in the first or 8 meV in the second, and that gain is counted. One that runs out of steps may have up to 50 meV left. The size correction (after Kumagai and Oba) uses a static permittivity of 7.9 to 8.9 by axis. Of two sites it is on the one that is lowest at a charge of +1, by 1.24 eV in PBEsol. Its other charges were started only there, and on another site its levels may differ.", "As the Fermi level rises through the gap, the defect's charge seems to go from +1 to 0, then −1. (+1/0) lies 3.57 eV above the valence-band top and 1.79 eV below the conduction-band bottom. (0/−1) lies 4.59 eV above the valence-band top and 0.77 eV below the conduction-band bottom.", "Counting from the valence-band top, the study from r²SCAN's energies, in HSE06's gap of 3.8 eV, has (+1/0) at 2.56 eV; (0/−1) at 3.57 eV. That puts (+1/0) 1.24 eV and (0/−1) 0.23 eV below HSE06's conduction-band bottom.", "At a charge of +1, its 6 nearest Rb (at first 2.83 to 3.01 Å away) move about 0.15 Å outwards. At a charge of 0, with one unpaired electron and 84% of the atoms' spin on six Rb, its 6 nearest Rb (at first 2.83 to 3.01 Å away) move about 0.1 Å outwards. At a charge of −1, its 6 nearest Rb (at first 2.83 to 3.01 Å away) move about 0.1 Å outwards.", "The study in r²SCAN has these doubts, which the hybrid hasn't tested. A separate search, for the crystal's doping limits, found this defect lower, with a formation energy at the valence-band top of 3.48 eV at a charge of −1, though perhaps on another site. So a stable charge or a level may be missing or wrong here.", "In the study in r²SCAN, the last electron at a charge of −1 is bound hardly more deeply, if at all, than one that traps itself in the perfect crystal, which gains 0.57 eV with its self-interaction avoided. So it may belong or pass to the host, and that charge may not be stable."]}, "run_times": {"this_property": ["Our DFT code, r²SCAN DFPT permittivity and Born charges with their ground state (18 atoms, 36 k-points, further k-points of its own for the field's response): 11 s on 16 vCPUs (AMD EPYC).", "Our DFT code, RPA@r²SCAN dielectric matrix at one q-point with its ground state (18 atoms, 2 k-points, 1,500 empty bands, 150 eV screening cutoff): 26 s on 16 vCPUs (AMD EPYC).", "Our DFT code, DD-RSH-CAM single point (18 atoms, 3×3×3 k-mesh): 57 s on 16 vCPUs (Intel Xeon).", "Our DFT code, DD-RSH-CAM's screened stand-in single point with band energies (18 atoms, 3×3×3 k-mesh, bands at 2 k-points): 72 s on 16 vCPUs (Intel Xeon).", "Our DFT code, r²SCAN single point (18 atoms, 36 k-points): 14 s on 4 vCPUs (Intel Xeon).", "Our DFT code, HSE06 single point with band energies (18 atoms, 3×3×3 k-mesh, bands at 2 k-points): 23 s on 16 vCPUs (AMD EPYC).", "Our DFT code, r²SCAN single point with band energies (18 atoms, 54 k-points, bands at 4 k-points): 17 s on 4 vCPUs (Intel Xeon).", "Our DFT code, r²SCAN DFPT Γ-point phonons, permittivity and Born charges with their ground state (18 atoms, 36 k-points, further k-points of its own for the field's response): 17 s on 16 vCPUs (AMD EPYC).", "pydefect, finite-size charge corrections, 8 runs: 2 to 4 s each on 4 vCPUs (AMD EPYC), summing to 21 s.", "Its runs, timed or not, include those on the perfect crystal, and the semilocal search for the defect's structures."]}}